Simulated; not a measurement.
{"formula": "Ag2AlAsS4", "space_group": "P1", "property": "band gap", "method": {"name": "HSE06, without phonons or spin–orbit coupling, but for the values that name the coupling", "program": "dft", "known_error": "In our tests on 80 compounds of Cu or Ag, HSE06 missed the measured gap by 0.35 eV on average, and was usually too narrow."}, "notes": ["HSE06's band edges were sought on its k-mesh, at points where the ground state's bands lie at or near their edges, and where its own levels pointed to a narrower gap. So a place that symmetry doesn't fix is usually taken from those bands, and is only rough.", "Coordinates of k are in the reciprocal axes of the conventional cell."], "structure": {"cell": {"a": 5.193, "b": 6.283, "c": 6.364, "alpha": 71.73, "beta": 67.52, "gamma": 88.49}, "sites": [["Ag", "1a", 0, 0, 0], ["Ag", "1a", 0.1957, 0.6367, 0.5636], ["Al", "1a", 0.4594, 0.4961, 0.0044], ["As", "1a", 0.6971, 0.2619, 0.4622], ["S", "1a", 0.1368, 0.186, 0.2536], ["S", "1a", 0.3862, 0.8097, 0.7777], ["S", "1a", 0.6532, 0.6141, 0.2235], ["S", "1a", 0.8047, 0.3361, 0.7593]], "relaxed_in": "r²SCAN", "starting_structure": "a calculated one from the Alexandria database"}, "values": {"band_gap_eV": 2.35, "gap_type": "indirect", "valence_top_at": "near k = (0.36, 0.22, 0.27)", "conduction_bottom_at": "zone-boundary point k = (0, 0, 0.5)", "least_direct_gap_eV": 2.75, "least_direct_gap_at": "near k = (0.01, −0.04, 0.15)", "band_gap_with_spin_orbit_eV": 2.32}, "ground_state": {"method": "r²SCAN", "program": "dft", "energy_above_hull_meV_per_atom": 104, "band_gap_eV": 1.77, "magnetic_order": "none"}, "notes_on_the_results": {"notes": ["The gap with spin–orbit coupling is HSE06's, less the 0.03 eV that the coupling takes from the gap in r²SCAN on this structure."]}, "run_times": {"this_property": ["HSE06 single point with band energies (8 atoms, 60 k-points, bands at 11 k-points): 22 s on 16 vCPUs (AMD EPYC).", "r²SCAN+SOC single point with band energies (8 atoms, 60 k-points, with a search for the band edges over many further k-points): 23 s on 16 vCPUs (AMD EPYC).", "Together these used 12 vCPU-minutes.", "Of these, the runs added for a study of the band edges with spin–orbit coupling (methods run: r²SCAN+SOC) used 6.1 vCPU-minutes.", "A calculation may also rest on runs that weren't added for it."]}}